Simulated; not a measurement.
{"formula": "RhSb2", "space_group": "P2_1/c", "property": "Mössbauer parameters", "of": {"nucleus": "121Sb"}, "method": {"name": "r²SCAN", "program": "dft", "known_error": "In our tests its isomer shifts missed 16 measured ones by 0.5 mm/s on average, and its quadrupole couplings missed 83 measured ones of various elements, three of them Sb's, by 10% in the median."}, "notes": ["The parameters are for atoms at rest. The coupling is eQVzz, for a tabulated quadrupole moment Q of −543 mb (Stone, IAEA, INDC(NDS)-0833, 2021). A site's number counts its element's sites in the structure's order.", "The isomer shift is against InSb, from the density at the nucleus by a straight line that is fitted to measured shifts. In our tests that line put InSb itself at +0.47 mm/s, and not at zero. How well it ranks similar crystals hasn't been tested.", "Spin–orbit coupling is left out, which can move the gradients at and beside Sb. In our tests it moved some heavy elements' by next to nothing, and Bi's in Bi₂Se₃ by over half.", "The remaining notes are on the crystal's structure and ground state.", "The ground state's two gaps alone don't show whether spin–orbit coupling has inverted the bands."], "caution": "The crystal's structure or ground state is in some doubt; see the notes after the results.", "values": {"sites": {"Sb1": {"isomer_shift_mm_per_s": -0.36, "quadrupole_coupling_mm_per_s": 9.52, "Vzz_1e21_V_per_m2": -21.7, "asymmetry": 0.74, "Vzz_axis": "at 36° to its shortest bond (to Rh)"}, "Sb2": {"isomer_shift_mm_per_s": -0.22, "quadrupole_coupling_mm_per_s": 5.26, "Vzz_1e21_V_per_m2": -12.0, "asymmetry": 0.58, "Vzz_axis": "towards a neighbouring Rh"}}, "mean_isomer_shift_mm_per_s": -0.29}, "structure": {"cell": {"a": 6.661, "b": 6.606, "c": 6.738, "beta": 116.21}, "sites": [["Rh", "4e", 0.2288, -0.0001, 0.2134], ["Sb", "4e", 0.1552, 0.1378, 0.8252], ["Sb", "4e", 0.349, 0.6357, 0.1274]], "relaxed_in": "r²SCAN", "starting_structure": "a measured one from the Crystallography Open Database"}, "ground_state": {"method": "r²SCAN", "program": "dft", "energy_above_hull_meV_per_atom": 0, "magnetic_order": "none"}, "notes_on_the_results": {"notes": ["By Löwdin's projections, Sb1's valence shell holds 1.67 s and 3.22 p electrons, of which the p orbital along the axis of Vzz holds 1.19 electrons, and the two across it 1.01 each on average; Sb2's valence shell holds 1.68 s and 3.26 p electrons, of which the p orbital along the axis of Vzz holds 1.16 electrons, and the two across it 1.05 each on average. These counts move charge from anions to cations, so they compare only between sites with like neighbours, and to about 0.03 electron. So small an imbalance says little about the gradient. In a few test crystals an s electron was worth about −19 mm/s of shift, and a p electron +1.", "The remaining notes are on the crystal's structure and ground state.", "In r²SCAN, a gap as narrow as this crystal's is often half the real one, or less."]}, "run_times": {"this_property": ["r²SCAN single point with electric field gradients (12 atoms, 336 k-points): 9 s on 16 vCPUs (AMD EPYC).", "r²SCAN single point (12 atoms, 336 k-points): 29 s on 16 vCPUs (AMD EPYC).", "Together these used 10 vCPU-minutes."]}}